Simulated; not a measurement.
{"formula": "BaBiCoO4", "space_group": "P-1", "property": "magnetic ground state among collinear orders", "method": {"name": "r²SCAN+U (U = 2.3 eV on Co)", "program": "dft", "known_error": "On oxides and halides with a U in our tests, it told rightly whether a magnet has a net moment or is an antiferromagnet in 158 of 184, missed measured ordered moments by 0.3 μB on average, and gave an order to 10 of 11 that really have none. Its competing phases and elements may have used any of our builds. Put on one zero, their energies agreed within 0.13 meV per atom in nine of ten, but about one magnetic run in fifty ended in another state."}, "notes": ["The moments are spins alone, and a site's is that within a sphere whose radius is about 0.4 of its atom's shortest bond.", "A label such as O2 counts that element's sites, in the structure's order.", "The values with spin–orbit coupling rest on a further run, with no atom moved and the spins started along c. All the others leave it out.", "In our tests on oxides, the gap in r²SCAN with a U missed measured ones by 0.5 eV on average, and was about as often too wide as too narrow.", "With a U, an order of the d orbitals can distort a crystal far more than it really does."], "caution": "Some of these results are doubtful; see the notes after them.", "structure": {"cell": {"a": 5.491, "b": 6.892, "c": 7.671, "alpha": 65.92, "beta": 77.62, "gamma": 89.33}, "sites": [["Ba", "2i", 0.2457, 0.2387, 0.0244], ["Bi", "2i", 0.4058, 0.2322, 0.5298], ["Co", "2i", 0.1387, 0.6725, 0.2937], ["O", "2i", 0.0638, 0.0933, 0.7338], ["O", "2i", 0.2241, 0.5741, 0.1141], ["O", "2i", 0.2343, 0.5038, 0.5512], ["O", "2i", 0.438, 0.8711, 0.2309]], "relaxed_in": "r²SCAN+U (U = 2.3 eV on Co)", "starting_structure": "a calculated one from the Alexandria database"}, "values": {"magnetic_order": "antiferromagnetic", "kind_of_order_is_decided_in_this_method": true, "net_moment_μB_per_formula_unit": 0.0, "site_moments_μB": {"Co": [2.73, -2.73], "O2": [0.39, -0.39], "O3": [0.13, -0.13], "O4": [0.11, -0.11], "O1": [0.14, -0.14]}, "with_spin_orbit": {"sizes_of_spin_moments_μB": {"Co": 2.73, "O": {"from": 0.11, "to": 0.39}}}, "without_it_on_the_same_k_points": {"sizes_of_spin_moments_μB": {"Co": 2.73, "O": {"from": 0.11, "to": 0.39}}}, "list_of_orders": [{"order": "the ground state's order (spins opposed in none of the Co–Co pairs at 3.14 Å, all at 5.40 Å, all at 5.49 Å and all at 6.33 Å)", "energy_meV_per_magnetic_atom": -10.4}, {"order": "spins opposed in none of the Co–Co pairs at 3.14 Å, none at 5.40 Å, all at 5.49 Å and all at 6.33 Å", "energy_meV_per_magnetic_atom": -10.2}, {"order": "spins opposed in none of the Co–Co pairs at 3.14 Å, none at 5.40 Å, all at 5.49 Å and none at 6.33 Å", "energy_meV_per_magnetic_atom": -10.2}, {"order": "spins opposed in none of the Co–Co pairs at 3.14 Å, all at 5.40 Å, all at 5.49 Å and none at 6.33 Å", "energy_meV_per_magnetic_atom": -10.1}, {"order": "spins opposed in all of the Co–Co pairs at 3.14 Å, all at 5.40 Å, all at 5.49 Å and all at 6.33 Å", "energy_meV_per_magnetic_atom": -5.8}, {"order": "parallel spins", "energy_meV_per_magnetic_atom": 0}]}, "ground_state": {"method": "r²SCAN+U", "program": "dft", "energy_above_hull_meV_per_atom": 92}, "notes_on_the_results": {"notes": ["By their coarse meshes of k-points, the list's energies can be several meV off.", "The crystal's relaxation began in space group P2_1/m with 14 atoms in the primitive cell, and didn't keep that symmetry.", "Spins are parallel out to 3.14 Å, and opposed in all of the Co–Co pairs at 5.40 Å and in all at 5.49 Å. The spins form (1 0 −1) layers 1.2 to 2.6 Å apart, two up and two down.", "This is the lowest state found from 22 collinear starts. The list's distances and energies, per Co, are from rougher runs with fewer k-points, on the structure relaxed from parallel spins. With the full k-points, and relaxed only where that promised a gain, this state lies 10.4 meV per Co below parallel spins. Relaxing this order promised next to no gain, so its structure is the one to which the parallel start relaxed. The list leaves out further states, from −5.7 up.", "The electrons with a U may settle in several states, and this is the lowest that a search found in this cell. The orbitals with a U have less symmetry than the starting structure, and the atoms were free to follow."]}}